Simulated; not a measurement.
{"formula": "VBr3F6", "space_group": "P-1", "property": "relaxed structure and formation energy", "method": {"name": "r²SCAN+rVV10", "program": "dft", "known_error": "On crystals of molecules or chains in our tests, it missed measured formation enthalpies by 0.07 eV per atom and volumes by 3% on average; but in 131 F-rich crystals, r²SCAN+rVV10, mostly without a U, made every volume smaller than the measured one, by 6% on average. Its competing phases and elements may have used any of our builds. Put on one zero, their energies agreed within 0.13 meV per atom in nine of ten, but about one magnetic run in fifty ended in another state."}, "notes": ["DFT took every step of the relaxation. No distortion of lower symmetry was looked for, except any that an order of spins or orbitals brings, so the crystal may be unstable against one.", "The hull is built from a list of measured and predicted phases of these elements, in the same method. Most of those were relaxed by a learned potential and then loosely by DFT, which in a few left the potential's cell as it was.", "In our tests the cohesive energies of 22 transition metals missed by 0.4 eV per atom on average, and a compound carries its elements' errors in proportion.", "The cohesive energy is relative to free atoms, and not to free molecules.", "A label such as Br1 counts that element's sites, in the structure's order.", "The formation energy is relative to bcc V, solid Br₂ and F₂ molecules.", "Our list of phases has no other structure of this formula, so none was compared."], "caution": "Some of these results are doubtful; see the notes after them.", "structure": {"cell": {"a": 5.302, "b": 7.586, "c": 9.647, "alpha": 89.27, "beta": 79.73, "gamma": 79.75}, "sites": [["V", "2i", 0.0487, 0.2373, 0.1975], ["Br", "2i", 0.3123, 0.2315, 0.5302], ["Br", "2i", 0.3251, 0.1806, 0.769], ["Br", "2i", 0.4019, 0.6343, 0.1777], ["F", "2i", 0.0176, 0.0328, 0.2846], ["F", "2i", 0.1674, 0.6411, 0.6632], ["F", "2i", 0.1948, 0.7784, 0.898], ["F", "2i", 0.1078, 0.4468, 0.1175], ["F", "2i", 0.2902, 0.1219, 0.0623], ["F", "2i", 0.3172, 0.2538, 0.2941]], "relaxed_in": "r²SCAN+rVV10", "before_relaxation": {"source": "a guess, made by putting other elements into another crystal's structure, and relaxing or resizing it with learned potentials", "space_group": "P-1", "cell": {"a": 5.766, "b": 7.904, "c": 9.82, "alpha": 87.49, "beta": 82.65, "gamma": 80.91}, "sites": [["V", "2i", 0.0739, 0.2379, 0.1893], ["Br", "2i", 0.2897, 0.2172, 0.5459], ["Br", "2i", 0.2923, 0.1988, 0.784], ["Br", "2i", 0.4435, 0.62, 0.1792], ["F", "2i", 0.0076, 0.0306, 0.2425], ["F", "2i", 0.1216, 0.6638, 0.674], ["F", "2i", 0.1417, 0.7314, 0.9245], ["F", "2i", 0.1565, 0.4466, 0.1364], ["F", "2i", 0.294, 0.1446, 0.0566], ["F", "2i", 0.3111, 0.2096, 0.3024]]}}, "values": {"formation_energy_eV_per_atom": -1.91, "energy_above_hull_meV_per_atom": 4, "cohesive_energy_eV_per_atom": 3.38, "band_gap_eV": 1.21, "gap_is_direct": false, "least_direct_gap_eV": 1.28, "density_g_per_cm3": 3.58, "volume_Å3_per_atom": 18.78, "magnetic_order": "none", "dimensions_of_bonding": 0, "is_polar": false, "nearest_neighbours_Å": {"V–F": 1.74, "Br–F": 2.28, "Br–Br": 2.31}, "neighbours": {"V": "6 F at 1.74 to 1.86 Å [VF₆ octahedron, angles 86 to 94°]", "Br1 and Br3": "1 F at 2.28 to 2.43 Å and 1 Br at 2.31 to 2.34 Å (F–Br–Br 175 to 178°)", "Br2": "2 Br at 2.31 and 2.34 Å (104° apart)", "F1, F2, F3 and F5": "1 V at 1.74 to 1.77 Å", "F4 and F6": "1 V at 1.81 to 1.86 Å and 1 Br at 2.28 to 2.43 Å (V–F–Br 127 to 128°)"}, "lowest_mixture_of_other_formulas": [{"formula": "VBr4F6", "space_group": "P2_1/c", "share_of_atoms": 0.8, "formation_energy_eV_per_atom": -1.745, "structure_is_by_analogy": true}, {"formula": "VF5", "space_group": "Pnma", "share_of_atoms": 0.164, "formation_energy_eV_per_atom": -2.949, "structure_is_from": "the Materials Project"}, {"formula": "BrF3", "space_group": "Cmc2_1", "share_of_atoms": 0.036, "formation_energy_eV_per_atom": -0.96, "structure_is_from": "the Materials Project"}], "energy_above_that_mixture_meV_per_atom": 4}, "notes_on_the_results": {"notes": ["The crystal's relaxation moved far from the starting structure.", "The strongest bonds, judged by their lengths, form separate VBr₃F₆ groups, and the shortest contact between those is Br–F at 2.43 Å.", "Started from a learned potential's guess instead, DFT relaxes the crystal into another form, which isn't clearly lower.", "No moments survive from a start with parallel spins.", "The band gap is indirect, from the zone-boundary point k = (0.5, 0.5, 0.5) to the zone-boundary point k = (0.5, 0, 0.5). The least direct gap lies at a point near k = (0.44, 0.13, 0.62). Here k is in the reciprocal axes of the conventional cell.", "In our tests on crystals of molecules, so narrow a gap in r²SCAN+rVV10 was typically 25 to 40% narrower than HSE06's."]}, "run_times": {"relaxation_and_ground_state": ["The learned potential PET-OMat, first guess at the structure, which DFT may not use (20 atoms): 17 s on 4 vCPUs (AMD EPYC).", "r²SCAN+rVV10 single point, 2 runs (20 atoms, 24 k-points, spin-polarised): 10 to 18 s each on 16 vCPUs (Intel Xeon).", "r²SCAN+rVV10 relaxation, 7 runs (20 atoms): from 9 s (30 k-points, 2 steps) to 33 s (24 k-points, 18 steps) on 16 vCPUs (Intel Xeon), summing to 2.4 min.", "r²SCAN+rVV10 single point with band energies, 3 runs (20 atoms, 24 k-points): from 10 s (bands at 59 k-points) to 16 s (bands at 132 k-points) on 16 vCPUs (Intel Xeon), summing to 40 s.", "Together these used 58 vCPU-minutes."]}}